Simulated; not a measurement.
{"formula": "LiAgTcF6", "space_group": "P-31c", "property": "orbital make-up of the electronic states", "method": {"name": "r²SCAN, with Löwdin's projections of the states", "program": "our DFT code", "known_error": "In our tests on 61 crystals, our DFT code and VASP agreed within 0.05 eV on a centre and 1 point on a share nine times in ten, but another choice of orbitals often changes a share by 10 to 60% of itself, and typically moves a centre by 0.1 eV, or by 0.3 for an early metal's d and 0.7 for a metal's p."}, "notes": ["Our DFT code projects the states on free atoms' orbitals, made orthogonal by Löwdin's method, and our own script averages over energy, so counts and shares are approximate.", "A shell's centre is the mean energy of the middle 80% of its filled states, over all its element's atoms, and its marks are the means around their 10% and 90% points. Its count includes its share of the bonds, so a formally empty shell has one too.", "What a shell has below the lowest energy that is counted, as in the 2s bands of N, O and F, is left out, so its count can be short.", "Energies are from the valence-band top, and states are counted down to −12 eV. A shell may have gaps between its marks, so its centre is a mean and needn't be a level. Weight in a distant band can pull a mark far out, and the centre too.", "The shares of the highest filled and the lowest empty state are means over any states that are degenerate with them. Those within 0.3 eV can differ, since a flatter band nearby can outweigh that state.", "The rest of the states lies in shells that aren't named, such as most elements' outer s, or in no orbital, as between the atoms. Most metals' empty p shells aren't projected on, so their neighbours' counts and shares take in part of that weight.", "The remaining notes are on the crystal's structure and ground state.", "r²SCAN can choose the wrong magnetic order, or give one to a crystal that really has none."], "caution": "The crystal's structure or ground state is in some doubt; see the notes after the results.", "structure": {"cell": {"a": 5.236, "c": 10.434}, "sites": [["Li", "2c", "1/3", "2/3", 0.25], ["Ag", "2b", 0, 0, 0], ["Tc", "2d", "2/3", "1/3", 0.25], ["F", "12i", 0.0123, 0.3685, 0.6473]], "relaxed_in": "r²SCAN", "starting_structure": "a calculated one from the Alexandria database"}, "values": {"filled_shells": {"Ag 4d": {"electrons_per_atom": 9.9, "centre_eV": -0.79, "lower_mark_eV": -1.9, "upper_mark_eV": -0.2}, "Tc 4d": {"electrons_per_atom": 4.5, "centre_eV": -3.61, "lower_mark_eV": -6.6, "upper_mark_eV": -0.3}, "F 2p": {"electrons_per_atom": 5.6, "centre_eV": -4.58, "lower_mark_eV": -6.3, "upper_mark_eV": -3.1}}, "shares_within_0.3_eV_of_the_valence_band_top_percent": {"Ag 4d": 59, "F 2p": 20, "Tc 4d": 20, "the rest": 2}, "shares_within_0.3_eV_of_the_conduction_band_bottom_percent": {"Tc 4d": 81, "F 2p": 16, "Ag 4d": 1, "the rest": 2}, "shares_of_the_highest_filled_state_percent": {"Ag 4d": 55, "F 2p": 23, "Tc 4d": 20, "the rest": 1}, "shares_of_the_lowest_empty_state_percent": {"Tc 4d": 81, "F 2p": 14, "the rest": 5}}, "ground_state": {"method": "r²SCAN", "program": "our DFT code", "energy_above_hull_meV_per_atom": 12, "magnetic_order": "antiferromagnetic", "kind_of_order_is_decided_in_this_method": false}, "notes_on_the_results": {"notes": ["The remaining notes are on the crystal's structure and ground state.", "The magnetic order is undecided, since the lowest states are too close to rank with confidence.", "The gap depends on the order: in r²SCAN and on the same k-points, another state, with a net moment of 3.0 μB per formula unit, has a gap that is 0.19 eV narrower.", "Without a U, the gap in r²SCAN of a compound with moments on an open d shell can be several times too narrow."]}, "run_times": {"this_property": ["Our DFT code, r²SCAN single point with density of states (18 atoms, 108 k-points, 864-point k-mesh for the density of states, spin-polarised): 31 s on 16 vCPUs (AMD EPYC)."]}}